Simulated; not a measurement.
{"subject": "Diffusion of Sn along the Σ5 (310)[001] symmetric tilt boundary of Mo (bcc)", "series": ["Solutes and the host's own atoms diffusing along the Σ5 (310)[001] symmetric tilt boundary of Mo (bcc), in which the moving element changes", "Diffusion of Sn along grain boundaries of Mo (bcc), in which the boundary changes", "Diffusion of Sn along the Σ5 (310)[001] symmetric tilt boundary of metals, in which the host changes"], "method": "Plane-wave PAW r²SCAN, at a cutoff of 450 eV, with no spin–orbit coupling, zero-point energy, tunnelling or entropy. The periodic cell has 130 sites and one defect, 9.3 Å from its images. Its size is fixed, as are the atoms at its second boundary, 13.2 Å away. The perfect crystal's cell has 128 sites, and meshes that are about as dense. A learned potential proposed the defect's forms and the hops between them, some of several atoms at once, within about 4.5 Å of the boundary. An optimiser of ours then relaxed on r²SCAN's forces the forms that might be lowest, and the forms and saddles of the lowest routes, aiming at 0.03 eV/Å, on 5 k-points and with a Gaussian smearing of 0.25 eV. Those runs had no spin. It passed by those of the host's hops that the potential, corrected by the case's DFT results, put about 0.3 eV or more under their route's top. Hops in which atoms pass from site to site in a ring round the cell were left out. Each relaxed hop was traced from end to end, in steps that move no atom by more than about 1 Å, so a short one may have no points but its ends and its top. No frequencies were calculated. Each energy is a single point on 26 k-points, with a search for lower electronic states, extrapolated from a smearing of 0.15 eV. There the program solves a few k-points and interpolates to the rest, and the search's trials take a coarser mesh. The other methods are such single points on r²SCAN's deciding structures, on 26 k-points, scaled to their own volume of Mo: PBEsol (300 eV, lengths × 0.9932) and RPBE (300 eV, lengths × 1.008). Lengths, charges and moments are r²SCAN's. A route is a chain of hops that carries Sn on without end, at least partly along the named direction, and its migration barrier is its highest point over that defect's lowest form. A guest and its vacancy or extra atom travel together, within about half the cell's width, so routes on which they part are left out. Each activation energy counts from the lowest state in its own cell, so where the boundary binds the mover it can have a higher one than the crystal and still carry more. An activation energy adds the cost of forming that defect from the lowest state of Sn in the same cell, with the host's atoms taken from or given to the perfect crystal.", "known_errors": "In random cases without a gap, a second search, twice as hard and on another potential, changed the easiest direction's value by 0.03 eV on average (2% of the mean value), and by over 0.1 eV in 4 of 32, and the other direction's by 0.02 eV on average (1% of the mean value), and by over 0.1 eV in 3 of 32. In tests, mostly of metals' grain boundaries, a new search in a cell of about twice the area changed the easiest direction's value by 0.15 eV on average (8% of the mean value), and by over 0.1 eV in 7 of 12, and the other direction's by 0.13 eV on average (6% of the mean value), and by over 0.1 eV in 3 of 11. One ordered boundary or interface at 0 K isn't a real one, which is more disordered and has many routes.", "lab_check": "This sort missed its lab check, of activation energies in metals. Differences between guests in one metal were off by 0.41 eV, or 148% of their measured size. Differences between metals' self-diffusion were off by 0.50 eV, or 54% of their measured size. Most guests' measurements are of the triple product, which includes segregation, and were compared with the route's top over the guest in the perfect crystal. The median of three of our higher-energy boundaries stood for a polycrystal. Each was taken in its easiest direction, though a real polycrystal needs the harder ones too.", "clean_boundary": {"method": "r²SCAN", "crystal": "bcc", "sigma": 5, "disorientation_deg": 36.87, "energy_J_m2": 1.835, "excess_volume_A": 0.24, "work_of_separation_J_m2": 4.91, "roomiest_hole_radius_A": 2.19, "roomiest_hole_radius_in_the_bulk_A": 1.76, "repeat_in_coincidence_cells": 1, "found_by": "A search of 1,734 trials on interatomic potentials, ranked by the learned PET-MAD, varied the grains' slide, the boundary's number of atoms and its repeat, at the crystal's composition. r²SCAN relaxed the lowest candidates, and this is the lowest of those that ended soundly, or the simplest that ties with it."}, "doubts": ["Some of these results are doubtful; see the notes after them."], "in_the_perfect_crystal": [{"defect": "Sn on a site", "searched": {"PET-MAD": {"starts": 5, "forms": 1}, "r²SCAN": {"forms": 1}}, "forms": [{"form": "A", "Sn": {"neighbours_A": {"Mo": [2.8, 2.8, 2.8, 2.8, 2.8, 2.8, 2.8, 2.8, 3.14, 3.14, 3.14, 3.14, 3.14, 3.14]}, "next_atom_beyond_those_A": 4.47, "Voronoi_volume_A3": 16.5, "from_the_nearest_Mo_site_A": 0.0, "Bader_charge_e": -0.22}, "over_the_lowest_form_eV": {"r²SCAN": 0.0}}], "lowest_form_over_the_lowest_state_of_Sn_here_eV": {"r²SCAN": 0.0, "PBEsol": 0.0, "RPBE": 0.0}}, {"defect": "Sn in place of Mo, with one Mo vacancy", "searched": {"PET-MAD": {"starts": 25, "forms": 6, "paths": 15}, "r²SCAN": {"forms": 2, "paths": 2}}, "forms": [{"form": "A", "Sn": {"neighbours_A": {"Mo": [2.75, 2.75, 2.75, 2.87, 2.87, 2.87, 3.0, 3.0, 3.0, 3.01, 3.29, 3.29, 3.3]}, "next_atom_beyond_those_A": 4.22, "Voronoi_volume_A3": 18.6, "from_the_nearest_Mo_site_A": 0.28, "Bader_charge_e": -0.2}, "emptiest_Mo_site_before_it_was_emptied": {"neighbours_A": {"Mo": [2.73, 2.73, 2.73, 2.73, 2.73, 2.73, 2.73, 2.73, 3.15, 3.15, 3.15, 3.15, 3.15, 3.15]}, "next_atom_beyond_those_A": 4.46, "Voronoi_volume_A3": 15.6}, "nearest_atom_to_that_site_now_A": 2.45, "Sn_to_that_A": 2.45, "over_the_lowest_form_eV": {"r²SCAN": 0.0}}, {"form": "B", "Sn": {"neighbours_A": {"Mo": [2.8, 2.8, 2.8, 2.8, 2.8, 2.8, 2.81, 2.81, 3.12, 3.12, 3.12, 3.13, 3.15, 3.15]}, "next_atom_beyond_those_A": 4.45, "Voronoi_volume_A3": 16.5, "from_the_nearest_Mo_site_A": 0.02, "Bader_charge_e": -0.22}, "emptiest_Mo_site_before_it_was_emptied": {"neighbours_A": {"Mo": [2.73, 2.73, 2.73, 2.73, 2.73, 2.73, 2.73, 2.73, 3.15, 3.15, 3.15, 3.15, 3.15, 3.15]}, "next_atom_beyond_those_A": 4.46, "Voronoi_volume_A3": 15.6}, "nearest_atom_to_that_site_now_A": 2.68, "Sn_to_that_A": 4.43, "over_the_lowest_form_eV": {"r²SCAN": 0.63}}], "lowest_form_over_the_lowest_state_of_Sn_here_eV": {"r²SCAN": 2.4, "PBEsol": 2.34, "RPBE": 2.13}, "main_hops": [{"hop": 1, "between_forms": ["A", "A"], "atoms_that_move_A": [["Sn", 2.18]], "Sn_at_the_top": {"neighbours_A": {"Mo": [2.72, 2.72, 2.72, 2.72, 2.72, 2.72]}, "next_atom_beyond_those_A": 3.41, "Voronoi_volume_A3": 20.2, "Bader_charge_e": -0.08}, "top_over_its_two_ends_eV": {"r²SCAN": [0.61, 0.61]}, "top_over_the_lowest_form_eV": {"r²SCAN": 0.61}}, {"hop": 2, "between_forms": ["A", "B"], "atoms_that_move_A": [["Mo", 2.67]], "Mo_at_the_top": {"neighbours_A": {"Mo": [2.63, 2.67, 2.67, 2.7, 2.7, 2.78, 3.18, 3.18], "Sn": [3.08]}, "next_atom_beyond_those_A": 3.58, "Voronoi_volume_A3": 19.2, "Bader_charge_e": 0.11}, "top_over_its_two_ends_eV": {"r²SCAN": [1.75, 1.12]}, "top_over_the_lowest_form_eV": {"r²SCAN": 1.75}}], "lowest_route_in_any_direction": {"hops_in_a_repeat": 7, "repeat_A": 2.74, "highest_hop": 2, "migration_barrier_eV": {"r²SCAN": 1.75, "PBEsol": 1.65, "RPBE": 1.58}}}, {"defect": "Sn as an interstitial, or on a site beside an interstitial Mo atom", "not_calculated": "The learned potential put this defect's forms, and any routes that it found, over 1 eV above another's."}], "at_the_boundary": [{"defect": "Sn on a site", "searched": {"PET-MAD": {"starts": 21, "forms": 5}, "r²SCAN": {"forms": 1}}, "forms": [{"form": "A", "Sn": {"height_A": 0.0, "neighbours_A": {"Mo": [2.71, 2.71, 2.8, 2.8, 3.01, 3.01, 3.1, 3.1, 3.16, 3.16, 3.19, 3.19, 3.36, 3.37]}, "next_atom_beyond_those_A": 4.1, "Voronoi_volume_A3": 18.5, "from_the_nearest_Mo_site_A": 0.13, "Bader_charge_e": -0.22}, "over_the_lowest_form_eV": {"r²SCAN": 0.0}}], "lowest_form_over_the_lowest_state_of_Sn_here_eV": {"r²SCAN": 0.0, "PBEsol": 0.0, "RPBE": 0.0}}, {"defect": "Sn in place of Mo, with one Mo vacancy", "searched": {"PET-MAD": {"starts": 167, "forms": 169, "paths": 886}, "r²SCAN": {"forms": 22, "paths": 17, "further_tops_looked_at": 36}}, "forms": [{"form": "A", "Sn": {"height_A": 0.43, "neighbours_A": {"Mo": [2.79, 2.89, 2.94, 2.94, 2.97, 3.07, 3.11, 3.26, 3.29, 3.31, 3.41, 3.51]}, "next_atom_beyond_those_A": 3.65, "Voronoi_volume_A3": 21.9, "from_the_nearest_Mo_site_A": 0.81, "Bader_charge_e": -0.09}, "emptiest_Mo_site_before_it_was_emptied": {"height_A": 1.19, "neighbours_A": {"Mo": [2.53, 2.63, 2.63, 2.64, 2.73, 2.77, 3.09, 3.09, 3.12, 3.15, 3.15, 3.2, 3.32]}, "next_atom_beyond_those_A": 3.95, "Voronoi_volume_A3": 16.4}, "nearest_atom_to_that_site_now_A": 1.74, "Sn_to_that_A": 1.74, "over_the_lowest_form_eV": {"r²SCAN": 0.0}}, {"form": "B", "Sn": {"height_A": 1.8, "neighbours_A": {"Mo": [2.78, 2.78, 2.79, 2.86, 2.9, 2.96, 2.97, 3.05, 3.23, 3.38, 3.44]}, "next_atom_beyond_those_A": 3.54, "Voronoi_volume_A3": 20.2, "from_the_nearest_Mo_site_A": 0.55, "Bader_charge_e": -0.16}, "emptiest_Mo_site_before_it_was_emptied": {"height_A": 1.19, "neighbours_A": {"Mo": [2.53, 2.63, 2.63, 2.64, 2.73, 2.77, 3.09, 3.09, 3.12, 3.15, 3.15, 3.2, 3.32]}, "next_atom_beyond_those_A": 3.95, "Voronoi_volume_A3": 16.4}, "nearest_atom_to_that_site_now_A": 2.12, "Sn_to_that_A": 2.12, "over_the_lowest_form_eV": {"r²SCAN": 0.3}}, {"form": "C", "Sn": {"height_A": 1.15, "neighbours_A": {"Mo": [2.61, 2.73, 2.75, 2.8, 2.81, 2.81, 3.07, 3.09, 3.12, 3.12, 3.12, 3.17]}, "next_atom_beyond_those_A": 3.89, "Voronoi_volume_A3": 17.8, "from_the_nearest_Mo_site_A": 0.08, "Bader_charge_e": -0.32}, "emptiest_Mo_site_before_it_was_emptied": {"height_A": 1.19, "neighbours_A": {"Mo": [2.53, 2.63, 2.63, 2.64, 2.73, 2.77, 3.09, 3.09, 3.12, 3.15, 3.15, 3.2, 3.32]}, "next_atom_beyond_those_A": 3.95, "Voronoi_volume_A3": 16.4}, "nearest_atom_to_that_site_now_A": 2.27, "Sn_to_that_A": 3.33, "over_the_lowest_form_eV": {"r²SCAN": 0.96}}, {"form": "D", "Sn": {"height_A": 2.1, "neighbours_A": {"Mo": [2.73, 2.74, 2.77, 2.8, 2.83, 2.87, 2.89, 3.0, 3.08, 3.13, 3.18, 3.19]}, "next_atom_beyond_those_A": 3.99, "Voronoi_volume_A3": 17.7, "from_the_nearest_Mo_site_A": 0.07, "Bader_charge_e": -0.38}, "emptiest_Mo_site_before_it_was_emptied": {"height_A": 2.11, "neighbours_A": {"Mo": [2.63, 2.64, 2.7, 2.72, 2.73, 2.74, 2.77, 2.99, 3.12, 3.15, 3.15, 3.15, 3.17]}, "next_atom_beyond_those_A": 3.95, "Voronoi_volume_A3": 16.0}, "nearest_atom_to_that_site_now_A": 2.42, "Sn_to_that_A": 3.1, "over_the_lowest_form_eV": {"r²SCAN": 1.56}}, {"form": "E", "Sn": {"height_A": 1.13, "neighbours_A": {"Mo": [2.65, 2.74, 2.76, 2.77, 2.82, 2.83, 3.07, 3.09, 3.12, 3.13, 3.14, 3.18, 3.23]}, "next_atom_beyond_those_A": 4.21, "Voronoi_volume_A3": 17.4, "from_the_nearest_Mo_site_A": 0.08, "Bader_charge_e": -0.3}, "emptiest_Mo_site_before_it_was_emptied": {"height_A": 2.11, "neighbours_A": {"Mo": [2.63, 2.64, 2.7, 2.72, 2.73, 2.74, 2.77, 2.99, 3.12, 3.15, 3.15, 3.15, 3.17]}, "next_atom_beyond_those_A": 3.95, "Voronoi_volume_A3": 16.0}, "nearest_atom_to_that_site_now_A": 2.5, "Sn_to_that_A": 3.88, "over_the_lowest_form_eV": {"r²SCAN": 1.6}}], "main_hops": [{"hop": 1, "between_forms": ["C", "C"], "atoms_that_move_A": [["Sn", 3.34]], "Sn_at_the_top": {"height_A": 0.01, "neighbours_A": {"Mo": [2.6, 2.61, 2.74, 2.77, 2.77, 2.92, 2.92]}, "next_atom_beyond_those_A": 3.37, "Voronoi_volume_A3": 20.2, "Bader_charge_e": -0.35}, "top_over_its_two_ends_eV": {"r²SCAN": [0.91, 0.91]}, "top_over_the_lowest_form_eV": {"r²SCAN": 1.87}}, {"hop": 2, "between_forms": ["one that isn't listed", "B"], "atoms_that_move_A": [["Mo", 2.45]], "Mo_at_the_top": {"height_A": 2.11, "neighbours_A": {"Mo": [2.57, 2.58, 2.67, 2.7, 2.79], "Sn": [2.73]}, "next_atom_beyond_those_A": 3.19, "Voronoi_volume_A3": 19.0, "Bader_charge_e": 0.1}, "top_over_the_lowest_form_eV": {"r²SCAN": 2.2}}, {"hop": 3, "between_forms": ["A", "E"], "atoms_that_move_A": [["Mo", 2.72]], "Mo_at_the_top": {"height_A": 1.54, "neighbours_A": {"Mo": [2.59, 2.63, 2.66, 2.7, 2.74], "Sn": [2.7]}, "next_atom_beyond_those_A": 3.1, "Voronoi_volume_A3": 19.6, "Bader_charge_e": 0.03}, "top_over_its_two_ends_eV": {"r²SCAN": [2.21, 0.61]}, "top_over_the_lowest_form_eV": {"r²SCAN": 2.21}}, {"hop": 4, "between_forms": ["one that isn't listed", "one that isn't listed"], "atoms_that_move_A": [["Mo", 2.69]], "Mo_at_the_top": {"height_A": 1.67, "neighbours_A": {"Mo": [2.6, 2.68, 2.69, 2.71, 2.84, 2.89, 2.89, 3.01], "Sn": [2.75]}, "next_atom_beyond_those_A": 3.7, "Voronoi_volume_A3": 18.5, "Bader_charge_e": 0.01}, "top_over_the_lowest_form_eV": {"r²SCAN": 2.24}}, {"hop": 5, "between_forms": ["one that isn't listed", "one that isn't listed"], "atoms_that_move_A": [["Mo", 2.53]], "Mo_at_the_top": {"height_A": 0.61, "neighbours_A": {"Mo": [2.47, 2.61, 2.75, 2.76, 2.91], "Sn": [2.92]}, "next_atom_beyond_those_A": 3.22, "Voronoi_volume_A3": 20.5, "Bader_charge_e": 0.12}, "top_over_the_lowest_form_eV": {"r²SCAN": 2.25}}, {"hop": 6, "between_forms": ["B", "D"], "atoms_that_move_A": [["Mo", 2.85]], "Mo_at_the_top": {"height_A": 1.41, "neighbours_A": {"Mo": [2.51, 2.62, 2.66, 2.69, 2.89], "Sn": [2.74]}, "next_atom_beyond_those_A": 3.25, "Voronoi_volume_A3": 19.6, "Bader_charge_e": 0.1}, "top_over_its_two_ends_eV": {"r²SCAN": [1.97, 0.72]}, "top_over_the_lowest_form_eV": {"r²SCAN": 2.28}}], "lowest_route_along_[001]": {"hops_in_a_repeat": 6, "repeat_A": {"[001]": 3.15, "[1-30]": 0.0}, "highest_hop": 3, "migration_barrier_eV": {"r²SCAN": 2.21, "PBEsol": 2.26, "RPBE": 2.14}}, "lowest_route_along_[1-30]": {"hops_in_a_repeat": 17, "repeat_A": {"[001]": 4.73, "[1-30]": 4.98}, "highest_hop": 6, "migration_barrier_eV": {"r²SCAN": 2.28, "PBEsol": 2.33, "RPBE": 2.2}}}, {"defect": "Sn as an interstitial, or on a site beside an interstitial Mo atom", "searched": {"PET-MAD": {"starts": 159, "forms": 58, "paths": 1360}, "r²SCAN": {"forms": 14, "paths": 11, "further_tops_looked_at": 52}}, "forms": [{"form": "A", "Sn": {"height_A": 1.05, "neighbours_A": {"Mo": [2.7, 2.77, 2.8, 2.91, 2.96, 2.97, 3.02, 3.1, 3.12, 3.2, 3.25, 3.27, 3.38]}, "next_atom_beyond_those_A": 3.81, "Voronoi_volume_A3": 18.9, "from_the_nearest_Mo_site_A": 0.27, "Bader_charge_e": -0.23}, "Mo_atom_farthest_off_a_site": {"height_A": 0.01, "neighbours_A": {"Mo": [2.43, 2.47, 2.49, 2.51, 2.72, 2.73]}, "next_atom_beyond_those_A": 3.02, "Voronoi_volume_A3": 15.7, "from_the_nearest_Mo_site_A": 1.72}, "Sn_to_that_A": 3.02, "host_atoms_well_off_their_sites": 3, "over_the_lowest_form_eV": {"r²SCAN": 0.0}}, {"form": "B", "Sn": {"height_A": 1.12, "neighbours_A": {"Mo": [2.72, 2.75, 2.77, 2.78, 2.86, 2.91, 3.01, 3.09, 3.11, 3.17, 3.22, 3.39]}, "next_atom_beyond_those_A": 3.54, "Voronoi_volume_A3": 18.4, "from_the_nearest_Mo_site_A": 0.24, "Bader_charge_e": -0.23}, "Mo_atom_farthest_off_a_site": {"height_A": 0.01, "neighbours_A": {"Mo": [2.43, 2.45, 2.51, 2.51, 2.78, 2.8, 2.9, 2.95]}, "next_atom_beyond_those_A": 3.34, "Voronoi_volume_A3": 15.8, "from_the_nearest_Mo_site_A": 1.68}, "Sn_to_that_A": 3.79, "host_atoms_well_off_their_sites": 3, "over_the_lowest_form_eV": {"r²SCAN": 0.04}}, {"form": "C", "Sn": {"height_A": 0.16, "neighbours_A": {"Mo": [2.68, 2.71, 2.75, 2.8, 2.83, 2.87, 2.88, 3.03, 3.08, 3.16, 3.24]}, "next_atom_beyond_those_A": 3.49, "Voronoi_volume_A3": 17.8, "from_the_nearest_Mo_site_A": 0.42, "Bader_charge_e": -0.21}, "Mo_atom_farthest_off_a_site": {"height_A": 0.05, "neighbours_A": {"Mo": [2.41, 2.43, 2.5, 2.53, 2.8, 2.81, 2.87, 2.9]}, "next_atom_beyond_those_A": 3.34, "Voronoi_volume_A3": 15.6, "from_the_nearest_Mo_site_A": 1.56}, "Sn_to_that_A": 5.21, "host_atoms_well_off_their_sites": 2, "over_the_lowest_form_eV": {"r²SCAN": 0.25}}, {"form": "D", "Sn": {"height_A": 0.56, "neighbours_A": {"Mo": [2.59, 2.6, 2.63, 2.68, 2.72, 2.86, 2.87, 2.89, 2.92, 3.06]}, "next_atom_beyond_those_A": 3.71, "Voronoi_volume_A3": 16.2, "from_the_nearest_Mo_site_A": 1.34, "Bader_charge_e": -0.38}, "Mo_atom_farthest_off_a_site": {"height_A": 1.01, "neighbours_A": {"Mo": [2.43, 2.47, 2.55, 2.56, 2.8, 2.9], "Sn": [2.6]}, "next_atom_beyond_those_A": 3.26, "Voronoi_volume_A3": 16.0, "from_the_nearest_Mo_site_A": 1.41}, "Sn_to_that_A": 2.6, "host_atoms_well_off_their_sites": 1, "over_the_lowest_form_eV": {"r²SCAN": 0.67}}, {"form": "E", "Sn": {"height_A": 1.21, "neighbours_A": {"Mo": [2.53, 2.54, 2.66, 2.72, 2.73, 2.73, 2.83, 2.91, 2.92]}, "next_atom_beyond_those_A": 3.43, "Voronoi_volume_A3": 16.1, "from_the_nearest_Mo_site_A": 0.99, "Bader_charge_e": -0.42}, "Mo_atom_farthest_off_a_site": {"height_A": 0.35, "neighbours_A": {"Mo": [2.39, 2.5, 2.58, 2.66, 2.66, 2.67, 2.85], "Sn": [2.54]}, "next_atom_beyond_those_A": 3.08, "Voronoi_volume_A3": 14.6, "from_the_nearest_Mo_site_A": 1.63}, "Sn_to_that_A": 2.54, "host_atoms_well_off_their_sites": 1, "over_the_lowest_form_eV": {"r²SCAN": 0.97}}], "main_hops": [{"hop": 1, "between_forms": ["E", "C"], "atoms_that_move_A": [["Mo", 2.24], ["Sn", 2.09], ["Mo", 1.74], ["Mo", 1.56], ["Mo", 0.93]], "Sn_at_the_top": {"height_A": 0.93, "neighbours_A": {"Mo": [2.57, 2.62, 2.63, 2.63, 2.63, 2.76, 2.77]}, "next_atom_beyond_those_A": 3.08, "Voronoi_volume_A3": 16.8, "Bader_charge_e": -0.4}, "top_over_its_two_ends_eV": {"r²SCAN": [0.11, 0.82]}, "top_over_the_lowest_form_eV": {"r²SCAN": 1.07}}, {"hop": 2, "between_forms": ["C", "E"], "atoms_that_move_A": [["Sn", 2.63], ["Mo", 2.41], ["Mo", 1.72], ["Mo", 1.69], ["Mo", 1.12]], "Sn_at_the_top": {"height_A": 0.93, "neighbours_A": {"Mo": [2.58, 2.62, 2.62, 2.62, 2.63, 2.76, 2.77]}, "next_atom_beyond_those_A": 3.09, "Voronoi_volume_A3": 16.8, "Bader_charge_e": -0.4}, "top_over_its_two_ends_eV": {"r²SCAN": [0.82, 0.11]}, "top_over_the_lowest_form_eV": {"r²SCAN": 1.07}}, {"hop": 3, "between_forms": ["E", "B"], "atoms_that_move_A": [["Mo", 2.37], ["Mo", 2.34], ["Mo", 1.65], ["Sn", 1.18], ["Mo", 0.96]], "Sn_at_the_top": {"height_A": 1.36, "neighbours_A": {"Mo": [2.58, 2.59, 2.74, 2.75, 2.78, 2.81, 2.85, 2.85, 2.88, 3.11, 3.11]}, "next_atom_beyond_those_A": 3.59, "Voronoi_volume_A3": 16.2, "Bader_charge_e": -0.36}, "top_over_its_two_ends_eV": {"r²SCAN": [0.29, 1.21]}, "top_over_the_lowest_form_eV": {"r²SCAN": 1.25}}, {"hop": 4, "between_forms": ["C", "D"], "atoms_that_move_A": [["Sn", 2.61], ["Mo", 2.42], ["Mo", 1.72], ["Mo", 1.6]], "Sn_at_the_top": {"height_A": 0.0, "neighbours_A": {"Mo": [2.56, 2.56, 2.56, 2.56, 2.64, 2.64, 2.72, 2.72]}, "next_atom_beyond_those_A": 3.31, "Voronoi_volume_A3": 15.0, "Bader_charge_e": -0.5}, "top_over_its_two_ends_eV": {"r²SCAN": [1.08, 0.66]}, "top_over_the_lowest_form_eV": {"r²SCAN": 1.33}}], "lowest_route_along_[001]": {"hops_in_a_repeat": 6, "repeat_A": {"[001]": 3.15, "[1-30]": 0.0}, "highest_hop": 1, "migration_barrier_eV": {"r²SCAN": 1.07, "PBEsol": 1.06, "RPBE": 0.97}}, "lowest_route_along_[1-30]": {"hops_in_a_repeat": 5, "repeat_A": {"[001]": 1.58, "[1-30]": 4.98}, "highest_hop": 4, "migration_barrier_eV": {"r²SCAN": 1.33, "PBEsol": 1.29, "RPBE": 1.24}}}], "result": {"in the perfect crystal": {"carried_in_r²SCAN_by": "Sn in place of Mo, with one Mo vacancy", "activation_energy_eV": {"r²SCAN": 4.16, "PBEsol": 3.99, "RPBE": 3.71}}, "along [001]": {"carried_in_r²SCAN_by": "Sn as an interstitial, or on a site beside an interstitial Mo atom", "activation_energy_eV": {"r²SCAN": 3.15, "PBEsol": 3.06, "RPBE": 2.9}}, "along [1-30]": {"carried_in_r²SCAN_by": "Sn as an interstitial, or on a site beside an interstitial Mo atom", "activation_energy_eV": {"r²SCAN": 3.41, "PBEsol": 3.29, "RPBE": 3.16}}, "segregation_energy_eV_negative_if_bound": {"r²SCAN": -0.65, "PBEsol": -0.65, "RPBE": -0.67}, "easiest_top_over_the_lowest_state_in_the_perfect_crystal_eV": {"r²SCAN": 2.51, "PBEsol": 2.41, "RPBE": 2.23}, "easiest_direction_less_the_perfect_crystal_eV": {"r²SCAN": -1.0, "PBEsol": -0.93, "RPBE": -0.81}, "agreement": "The methods agree on the sign. In r²SCAN, PBEsol and RPBE the activation energy is lower along the boundary. They span 0.19 eV, or 19% of the largest.", "with_the_segregation_energy_counted": {"about": "That difference plus the segregation energy is the change in the activation energy of the flux of Sn, while it's dilute and in equilibrium with the perfect crystal. A strongly bound one soon fills its sites, and then gains less.", "easiest_direction_less_the_perfect_crystal_eV": {"r²SCAN": -1.65, "PBEsol": -1.58, "RPBE": -1.48}, "agreement": "The methods agree on the sign. In r²SCAN, PBEsol and RPBE that flux has a lower activation energy along the boundary. They span 0.17 eV, or 10% of the largest."}, "log10_rates": {"about": "The common logarithm of (kT/h) exp(−E/kT), per second, with that activation energy as E. The prefactor is assumed, and entropies and correlation are left out, so it may be off by a few powers of ten.", "at_100_C": {"easiest direction": {"r²SCAN": -29.7, "PBEsol": -28.4, "RPBE": -26.3, "spread": 3.4}, "perfect crystal": {"r²SCAN": -43.3, "PBEsol": -41.0, "RPBE": -37.2, "spread": 6.1}}, "at_400_C": {"easiest direction": {"r²SCAN": -10.4, "PBEsol": -9.8, "RPBE": -8.6, "spread": 1.8}, "perfect crystal": {"r²SCAN": -18.0, "PBEsol": -16.7, "RPBE": -14.6, "spread": 3.4}}}}, "structures": {"of": "Sn as an interstitial, or on a site beside an interstitial Mo atom, at the boundary, relaxed in r²SCAN", "cell_A": [[7.8769, 4.9818, 0.0], [-7.8769, 4.9818, 0.0], [0.0, 0.0, 26.3914]], "boundary_at_z_A": 13.2, "symbols": "Mo Mo Mo Mo Mo Mo Mo Mo Mo Mo Mo Mo Mo Mo Mo Mo Mo Mo Mo Mo Mo Mo Mo Mo Mo Mo Mo Mo Mo Mo Mo Mo Mo Mo Mo Mo Mo Mo Mo Mo Mo Mo Mo Mo Mo Mo Mo Mo Mo Mo Mo Mo Mo Mo Mo Mo Mo Mo Mo Mo Mo Mo Mo Mo Mo Mo Mo Mo Mo Mo Mo Mo Mo Mo Mo Mo Mo Mo Mo Mo Mo Mo Mo Mo Mo Mo Mo Mo Mo Mo Mo Mo Mo Mo Mo Mo Mo Mo Mo Mo Mo Mo Mo Mo Mo Mo Mo Mo Mo Mo Mo Mo Mo Mo Mo Mo Mo Mo Mo Mo Mo Mo Mo Mo Mo Mo Mo Mo Mo Mo Sn", "lowest_form_A": [[-3.15, 9.43, 0.0], [-3.57, 6.48, 1.19], [-2.73, 6.48, 25.2], [0.0, 9.43, 0.0], [-0.42, 6.48, 1.19], [0.42, 6.48, 25.2], [1.58, 4.44, 0.0], [1.15, 1.5, 1.19], [2.0, 1.5, 25.2], [3.15, 9.43, 0.0], [2.73, 6.48, 1.19], [3.57, 6.48, 25.2], [6.3, 9.43, 0.0], [5.88, 6.48, 1.19], [6.72, 6.48, 25.2], [-1.91, 8.48, 2.09], [-1.95, 5.47, 3.08], [-3.54, 7.48, 4.08], [-1.97, 9.47, 5.05], [-1.99, 6.48, 6.03], [-3.59, 8.49, 7.03], [-3.6, 5.49, 8.0], [-2.05, 7.49, 8.96], [-0.44, 9.5, 10.01], [-3.68, 6.53, 10.88], [-1.98, 8.48, 11.95], [-0.02, 6.24, 13.18], [-1.08, 8.43, 14.4], [-2.66, 6.42, 15.38], [-2.68, 9.46, 16.35], [-1.13, 7.49, 17.4], [-2.71, 5.48, 18.36], [-2.72, 8.46, 19.34], [-1.16, 6.47, 20.36], [-1.18, 9.47, 21.33], [-2.76, 7.48, 22.31], [-4.35, 5.46, 23.31], [-1.24, 8.48, 24.3], [1.24, 8.48, 2.09], [1.2, 5.47, 3.08], [-0.38, 7.48, 4.08], [1.18, 9.47, 5.06], [1.17, 6.48, 6.03], [-0.43, 8.48, 7.04], [-0.44, 5.47, 7.98], [1.13, 7.49, 8.98], [2.68, 9.47, 10.03], [-0.55, 6.48, 10.77], [1.07, 8.44, 11.99], [2.39, 5.76, 13.46], [2.01, 8.47, 14.43], [0.55, 6.45, 15.62], [0.44, 9.47, 16.38], [2.04, 7.49, 17.42], [0.45, 5.46, 18.42], [0.43, 8.47, 19.36], [1.99, 6.47, 20.36], [1.97, 9.46, 21.34], [0.38, 7.48, 22.31], [-1.2, 5.47, 23.31], [1.92, 8.48, 24.31], [2.81, 3.5, 2.09], [2.78, 0.49, 3.08], [1.19, 2.5, 4.08], [2.76, 4.49, 5.06], [2.74, 1.5, 6.04], [1.14, 3.5, 7.05], [1.14, 0.52, 8.03], [2.68, 2.51, 8.99], [4.28, 4.52, 10.02], [1.12, 1.52, 11.02], [2.72, 3.53, 11.91], [5.5, 0.72, 12.89], [3.75, 3.4, 14.37], [2.03, 1.41, 15.44], [2.12, 4.46, 16.43], [3.61, 2.48, 17.39], [2.02, 0.5, 18.37], [2.01, 3.48, 19.36], [3.56, 1.49, 20.36], [3.55, 4.48, 21.34], [1.96, 2.49, 22.31], [0.37, 0.49, 23.3], [3.49, 3.49, 24.3], [4.39, 8.48, 2.09], [4.35, 5.47, 3.08], [2.77, 7.48, 4.08], [4.33, 9.47, 5.05], [4.31, 6.48, 6.04], [2.72, 8.48, 7.04], [2.71, 5.48, 8.03], [4.27, 7.48, 9.01], [5.78, 9.45, 9.99], [2.68, 6.43, 10.98], [4.08, 8.37, 12.04], [4.95, 5.58, 13.24], [5.16, 8.49, 14.47], [3.69, 6.52, 15.51], [3.6, 9.48, 16.38], [5.19, 7.47, 17.4], [3.6, 5.47, 18.39], [3.59, 8.48, 19.36], [5.14, 6.47, 20.36], [5.12, 9.47, 21.33], [3.54, 7.48, 22.32], [1.95, 5.47, 23.31], [5.07, 8.48, 24.3], [7.54, 8.48, 2.09], [7.5, 5.47, 3.08], [5.92, 7.48, 4.08], [7.48, 9.46, 5.04], [7.47, 6.48, 6.04], [5.87, 8.48, 7.04], [5.87, 5.5, 8.03], [7.42, 7.48, 9.0], [8.96, 9.47, 10.03], [5.89, 6.49, 11.01], [7.23, 8.52, 11.89], [7.88, 5.53, 13.2], [2.9, 0.63, 13.12], [6.75, 6.48, 15.39], [6.76, 9.46, 16.41], [8.34, 7.48, 17.36], [6.74, 5.49, 18.36], [6.74, 8.47, 19.36], [8.29, 6.48, 20.33], [8.28, 9.45, 21.35], [6.69, 7.48, 22.31], [5.1, 5.46, 23.32], [8.22, 8.47, 24.31], [8.53, 8.48, 14.25]], "top_of_the_easiest_route_A": [[-3.15, 9.43, 0.0], [-3.57, 6.48, 1.19], [-2.73, 6.48, 25.2], [0.0, 9.43, 0.0], [-0.42, 6.48, 1.19], [0.42, 6.48, 25.2], [1.58, 4.44, 0.0], [1.15, 1.5, 1.19], [2.0, 1.5, 25.2], [3.15, 9.43, 0.0], [2.73, 6.48, 1.19], [3.57, 6.48, 25.2], [6.3, 9.43, 0.0], [5.88, 6.48, 1.19], [6.72, 6.48, 25.2], [-1.9, 8.48, 2.08], [-1.93, 5.47, 3.08], [-3.5, 7.48, 4.08], [-1.93, 9.47, 5.05], [-1.94, 6.49, 6.04], [-3.53, 8.48, 7.04], [-3.52, 5.5, 8.02], [-1.96, 7.5, 9.0], [-0.42, 9.5, 9.99], [-3.51, 6.48, 10.98], [-2.08, 8.44, 11.99], [-1.5, 5.59, 13.19], [-1.3, 8.43, 14.47], [-2.76, 6.44, 15.38], [-2.75, 9.44, 16.42], [-1.2, 7.43, 17.39], [-2.78, 5.46, 18.34], [-2.77, 8.46, 19.37], [-1.21, 6.46, 20.36], [-1.22, 9.46, 21.34], [-2.8, 7.48, 22.32], [-4.37, 5.47, 23.31], [-1.25, 8.48, 24.31], [1.25, 8.48, 2.09], [1.22, 5.47, 3.08], [-0.35, 7.48, 4.08], [1.22, 9.47, 5.06], [1.21, 6.48, 6.03], [-0.37, 8.48, 7.03], [-0.37, 5.5, 8.03], [1.19, 7.48, 8.99], [2.75, 9.5, 10.02], [-0.36, 6.5, 11.0], [1.09, 8.45, 11.82], [1.5, 5.47, 13.15], [2.78, 7.73, 13.69], [0.4, 6.5, 15.34], [0.36, 9.45, 16.62], [1.98, 7.48, 17.36], [0.37, 5.49, 18.35], [0.38, 8.45, 19.4], [1.94, 6.48, 20.34], [1.94, 9.46, 21.35], [0.35, 7.47, 22.32], [-1.22, 5.46, 23.31], [1.9, 8.48, 24.31], [2.83, 3.5, 2.08], [2.8, 0.49, 3.08], [1.22, 2.5, 4.08], [2.79, 4.49, 5.05], [2.78, 1.5, 6.04], [1.21, 3.5, 7.04], [1.2, 0.52, 8.03], [2.76, 2.5, 9.02], [4.32, 4.49, 10.01], [1.17, 1.51, 11.02], [2.71, 3.45, 11.97], [3.57, 0.72, 13.3], [3.57, 3.52, 14.42], [2.06, 1.66, 15.58], [1.93, 4.53, 16.39], [3.56, 2.5, 17.42], [1.97, 0.5, 18.41], [1.95, 3.5, 19.36], [3.52, 1.49, 20.35], [3.51, 4.48, 21.35], [1.93, 2.5, 22.32], [0.36, 0.48, 23.32], [3.48, 3.49, 24.31], [4.4, 8.48, 2.09], [4.37, 5.47, 3.08], [2.8, 7.49, 4.08], [4.37, 9.47, 5.05], [4.36, 6.48, 6.03], [2.77, 8.49, 7.04], [2.77, 5.49, 8.01], [4.32, 7.5, 8.97], [5.94, 9.51, 9.96], [2.77, 6.47, 10.96], [4.4, 8.55, 11.89], [4.53, 5.56, 13.1], [5.37, 8.38, 14.35], [3.62, 6.35, 15.5], [3.53, 9.42, 16.3], [5.14, 7.47, 17.38], [3.53, 5.47, 18.39], [3.52, 8.47, 19.34], [5.08, 6.48, 20.36], [5.08, 9.46, 21.33], [3.5, 7.48, 22.31], [1.93, 5.47, 23.31], [5.05, 8.48, 24.3], [7.55, 8.48, 2.09], [7.52, 5.47, 3.08], [5.95, 7.48, 4.07], [7.52, 9.47, 5.06], [7.52, 6.48, 6.04], [5.93, 8.49, 7.02], [5.92, 5.49, 7.99], [7.52, 7.49, 8.99], [9.08, 9.5, 10.01], [5.83, 6.53, 10.82], [7.47, 8.53, 11.92], [7.08, 5.94, 12.8], [8.35, 8.4, 14.38], [6.75, 6.39, 15.42], [6.71, 9.47, 16.33], [8.27, 7.5, 17.42], [6.68, 5.48, 18.41], [6.67, 8.48, 19.34], [8.24, 6.47, 20.37], [8.24, 9.46, 21.33], [6.66, 7.48, 22.31], [5.08, 5.47, 23.32], [8.2, 8.48, 24.3], [-6.75, 4.74, 14.12]]}, "notes_on_the_results": {"doubts": ["For Sn as an interstitial, or on a site beside an interstitial Mo atom, at the boundary: in this narrow cell it can travel through its periodic image, by a closed row of displaced atoms or by leaving a part of itself behind, which is no lone defect's route. Such forms, and the hops whose proposed paths do so, were set aside. ", "For Sn as an interstitial, or on a site beside an interstitial Mo atom, at the boundary: its highest hop along [001] moves 5 atoms at once, by 8.6 Å in all, in a cell only 9.3 Å wide, so its barrier may depend on that width.", "For Sn as an interstitial, or on a site beside an interstitial Mo atom, at the boundary: its highest hop along [1-30] moves 4 atoms at once, by 8.3 Å in all, in a cell only 9.3 Å wide, so its barrier may depend on that width."]}, "run_times": ["search for forms and paths on the learned potential PET-MAD, 36 runs (127 to 131 atoms): 1 to 3,852 s each on 8 vCPUs (AMD EPYC, Intel Xeon).", "search for forms and paths on the learned potential PET-MAD, 3 runs (129 to 131 atoms): 1,551 to 3,995 s each on 16 vCPUs (AMD EPYC).", "force constants on the learned potential PET-MAD, from which DFT's optimiser starts, 26 runs (129 to 131 atoms): 29 to 151 s each on 8 vCPUs (AMD EPYC, Intel Xeon).", "r²SCAN relaxations of forms, paths and saddles in the DFT code, 38 runs (129 to 131 atoms): 15 to 226 s each on one H100.", "r²SCAN single point, with a search for lower electronic states, in the DFT code, 26 runs (127 to 131 atoms): 33 to 61 s each on one H100.", "PBEsol stresses of the perfect crystal, for its lattice, in the DFT code (1 atoms): 5 s on 16 vCPUs (AMD EPYC).", "PBEsol single point, with a search for lower electronic states, in the DFT code, 13 runs (127 to 131 atoms): 19 to 28 s each on one H100.", "RPBE stresses of the perfect crystal, for its lattice, in the DFT code (1 atoms): 4 s on 16 vCPUs (AMD EPYC).", "RPBE single point, with a search for lower electronic states, in the DFT code, 13 runs (127 to 131 atoms): 15 to 23 s each on one H100.", "r²SCAN single point, with a search for lower electronic states, in the DFT code, 2 runs (128 to 130 atoms): 265 to 606 s each on 16 vCPUs (AMD EPYC).", "PBEsol single point, with a search for lower electronic states, in the DFT code, 2 runs (128 to 130 atoms): 143 to 260 s each on 16 vCPUs (AMD EPYC).", "RPBE single point, with a search for lower electronic states, in the DFT code, 2 runs (128 to 130 atoms): 108 to 254 s each on 16 vCPUs (AMD EPYC).", "r²SCAN relaxations of forms, paths and saddles in the DFT code, 5 runs (127 to 128 atoms): 363 to 1,243 s each on 8 vCPUs (AMD EPYC 9755)."]}